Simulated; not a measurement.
{"formula": "Ba2CaTe3", "space_group": "Fddd", "property": "effective masses", "method": {"name": "r²SCAN+rVV10 without spin–orbit coupling or phonons, as the bare bands' conductivity masses, averaged over each edge's carriers at 300 K", "program": "The DFT code and BoltzTraP2 26.3.1", "known_error": "In our tests against HSE06 with spin–orbit coupling, r²SCAN's mean masses were 8% off for the electrons of 12 semiconductors and 13% off for the holes of nine, which were mostly too light."}, "notes": ["A carrier's mass is the harmonic mean over directions.", "The distance to the next band is the least at one k-point, among the states within 0.1 eV of the edge.", "Spin–orbit coupling on its heavy atoms can change the masses markedly.", "Coordinates of k are in the reciprocal axes of the conventional cell.", "The remaining notes are on the crystal's structure and ground state.", "The gap in r²SCAN+rVV10 is typically 20 to 30% too narrow, by our tests.", "With spin–orbit coupling a gap in r²SCAN+rVV10 is usually too narrow, so it needn't be nearer the real one than the gap without."], "caution": "The crystal's structure or ground state is in some doubt; see the notes after the results.", "values": {"electron_mass_mₑ": 0.39, "electron_masses_by_direction_mₑ": {"along b": 0.37, "along a": 0.38, "along c": 0.41}, "electron_density_of_states_mass_mₑ": 0.94, "effective_density_of_conduction_states_at_300_K_per_cm3": 2.3e+19, "conduction_bottom_at": "zone-boundary point k = (0, 1, 0)", "distance_to_the_next_conduction_band_eV": 0.0, "hole_mass_mₑ": 0.66, "hole_masses_by_direction_mₑ": {"along b": 0.63, "along a": 0.67, "along c": 0.69}, "hole_density_of_states_mass_mₑ": 1.0, "effective_density_of_valence_states_at_300_K_per_cm3": 2.6e+19, "valence_top_at": "Γ", "distance_to_the_next_valence_band_eV": 0.0}, "structure": {"origin_choice": 2, "cell": {"a": 9.608, "b": 13.616, "c": 28.826}, "sites": [["Ba", "16g", 0.125, 0.125, 0.0431], ["Ba", "16g", 0.125, 0.125, 0.3731], ["Ca", "16g", 0.125, 0.125, 0.5412], ["Te", "16e", 0.3948, 0.125, 0.125], ["Te", "32h", 0.1152, 0.3663, 0.7119]], "relaxed_in": "r²SCAN+rVV10", "starting_structure": "a calculated one from the Alexandria database"}, "ground_state": {"method": "r²SCAN+rVV10", "program": "dft", "energy_above_hull_meV_per_atom": 32, "magnetic_order": "none"}, "notes_on_the_results": {"notes": ["The conduction band comes within 0.02 eV of its bottom at Γ too.", "Two bands meet at the conduction bottom, to within 5 meV.", "The remaining notes are on the crystal's structure and ground state.", "Another structure of this formula, one from OQMD in space group P-3m1, lies 7 meV per atom below the crystal.", "The ground state's band edges weren't searched for again with spin–orbit coupling, so its gap with that may be too wide."]}, "run_times": {"this_property": ["r²SCAN+rVV10 single point with band energies, 6 runs (24 atoms, 15 k-points): from 33 s (bands at 18 k-points) to 4.0 min (bands at 320 k-points) on 16 vCPUs, summing to 13 min.", "BoltzTraP2, band interpolation and Boltzmann transport (24 atoms, 9 bands, 567 irreducible k-points): 15 s on 4 vCPUs (AMD EPYC).", "Together these used 3.5 vCPU-hours."]}}